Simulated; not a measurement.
{"formula": "Au", "space_group": "Fm-3m", "property": "sound speeds, the Debye temperature, and rough estimates of the thermal conductivity", "method": {"name": "Christoffel's equation for sound, starting from the crystal as relaxed in PBEsol", "program": "dft", "run_in": "PBEsol", "by_quantity": ["Debye temperature, longitudinal speed of sound, transverse speed of sound: PBEsol, from the elastic constants"], "in_general": "The elastic constants, from strained cells in the ground state's own method, give the speeds and the Debye temperature. Cahill's model gives the conductivity of a glass, and Slack's formula a rough one for the crystal, with no scattering calculated and the anharmonicity guessed from Poisson's ratio. In our test on 51 measured crystals, with r²SCAN's elastic constants, Slack's was typically off by a factor of 2.6, either way. The ground state's own program gives the stresses. Our own scripts fit the elastic constants to them, and apply the published formulas."}, "values": {"longitudinal_sound_speed_of_a_polycrystal_in_km/s": 3.29, "shear_sound_speed_of_a_polycrystal_in_km/s": 1.12, "Debye_mean_of_the_sound_speeds_in_km/s": 1.26, "highest_sound_speed_in_any_direction_in_km/s": 3.4, "lowest_sound_speed_in_any_direction_in_km/s": 0.84, "acoustic_impedance_of_a_polycrystal_in_MRayl": 63.2, "Debye_temperature_from_the_elastic_constants_in_K": 146, "least_lattice_thermal_conductivity_at_300_K_by_Cahill's_model_in_W/(m_K)": 0.45, "lattice_thermal_conductivity_at_300_K_by_Slack's_formula_in_W/(m_K)": null}, "structure": {"cell": {"a": 4.082}, "sites": [["Au", "4a", 0, 0, 0]], "relaxed_in": "PBEsol", "starting_structure": "a measured one from the Crystallography Open Database"}, "notes_on_the_results": {"notes": ["Sound, from the elastic constants by the DFT code's PBEsol: in a polycrystal 3.29 km/s lengthwise and 1.12 in shear, from a bulk modulus of 176 GPa, a shear modulus of 24.1 GPa and a density of 19.23 g/cm³. Its acoustic impedance is 63.2 MRayl.", "The three waves' speeds in km/s are 3.17, 1.36 and 1.36 along a. Over all directions they range from 0.84 to 3.40.", "Debye temperature: 146 K, from a mean speed of 1.26 km/s, which is over the single crystal's directions and weights the slowest waves most.", "Cahill's model gives 0.45 W/(m K) at 300 K for the conductivity that its lattice would have as a glass, which is roughly the least that it could have.", "In PBEsol it is a metal, whose electrons carry and scatter heat, so Slack's estimate is left out."]}, "run_times": {"this_calculation": ["PBEsol relaxation in a fixed cell for the elastic constants, 2 runs (1 atom, 28×28×28 k-mesh, 1 step): 10 s each on 4 vCPUs (Intel Xeon)."]}}